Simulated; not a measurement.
{"formula": "BaLa3(BO3)4", "space_group": "R32", "property": "magnetic moments under pressure", "method": {"name": "r²SCAN, from cells of slightly less and more volume with the shape and atoms relaxed, at 0 K", "program": "dft", "known_error": "In our tests of r²SCAN on three strongly magnetic metals, the net moment's fall with pressure was within 12% of the measured one in two of them, but three times too small in YFe₂, and in 29 crystals whose d ln m/d ln V was 1 or more, another meta-GGA found no magnetic order in half, and typically differed by a factor of two in the rest."}, "notes": ["The remaining notes are on the crystal's structure and ground state.", "Without a U, r²SCAN can turn an insulating oxide or halide with moments into a metal.", "r²SCAN can give a metal moments that are too large, or that the real one lacks, and can choose the wrong order."], "caution": "Some of these results are doubtful; see the notes after them.", "structure": {"cell": {"a": 10.576, "c": 9.335}, "sites": [["Ba", "3a", 0, 0, 0], ["La", "9d", 0.5307, 0, 0], ["B", "3b", 0, 0, 0.5], ["B", "9e", 0.4672, 0, 0.5], ["O", "9e", 0.5976, 0, 0.5], ["O", "9e", 0.8695, 0, 0.5], ["O", "18f", 0.0058, 0.2039, 0.8199]], "relaxed_in": "r²SCAN", "starting_structure": "a calculated one from the Alexandria database"}, "values": {"log_moment_slope_with_log_volume": 0.17, "hydrostatic_bulk_modulus_GPa": 89.4}, "ground_state": {"method": "r²SCAN", "program": "dft", "energy_above_hull_meV_per_atom": 106, "magnetic_order": "ferromagnetic", "kind_of_order_is_decided_in_this_method": false}, "notes_on_the_results": {"notes": ["With 2% less and more volume (steps of 0.02 in ln V), and the shape and atoms relaxed, in the same magnetic order, the pressure changes by +1.85 and −1.72 GPa, which is a bulk modulus of 89.4 GPa. Each 1% of volume changes a by 0.16% and c by 0.67%.", "The integral of the spin density's size, which is 0.06 μB per atom, changes by −0.32% when squeezed and by +0.38% when stretched, so d ln m/d ln V is 0.17. The net moment changes by 0.000 and +0.001 μB per formula unit.", "Its elastic constants didn't settle whether the structure is mechanically stable, and these results are for it with its symmetry kept.", "The remaining notes are on the crystal's structure and ground state.", "The magnetic order is undecided, since a rougher run with opposed spins, which are slight within the atomic spheres, ended near or below parallel spins and wasn't followed up.", "The ground state's Fermi level lies about 0.2 eV below a gap of about 4.7 eV, with 1 hole between them for every 20 atoms. A functional without exact exchange, or a high symmetry, can spread out a carrier that the real crystal traps."]}, "run_times": {"this_property": ["r²SCAN relaxation in a fixed cell, 7 runs (20 atoms, 325 k-points, spin-polarised): from 33 s (2 steps) to 62 s (5 steps) on 16 vCPUs (AMD EPYC), summing to 5.4 min."]}}